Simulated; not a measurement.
{"material": "amorphous SiO₂/largely crystalline HfO₂ with an oxide layer of Ce, at 10.9×10¹⁴ cations/cm²", "family": "thinner and thicker dipole layers between amorphous silica and largely crystalline hafnia", "design": {"dopant": "Ce", "codopant": null, "share": 50, "cations": 12}, "added_cations_1e14_per_cm2": {"Ce": 10.88}, "method": "Learned potentials made this structure. NEP89 quenched the two films, and PET-MAD relaxed them, and then, with every mass set to 25 u, melted the middle of the stack at 5000 K, held it at 3200 K for 4.5 ps, cooled it to 1400 K in 9 ps and then to 100 K, and relaxed it. r²SCAN at 500 eV (PAW, Γ point, dipole correction) then relaxed it for up to 12 steps, towards 0.12 eV/Å. Atoms tagged 0 stayed where the potentials put them, and those tagged 2 moved as one body. The undoped stacks' and crystalline oxides' values were calculated beforehand in the DFT code, with the same PAW files. A threshold shift is the vacuum step of a blank, which is the same stack with a layer of HfO₂, less this stack's. The blank's layer has as many cations as this one. What HSE06 adds to the blank is taken from a blank with eight. No cell was tested for whether bonds still join the silica to the hafnia.", "check_against_measurements": "At this dose the method failed its check. With La, Al and Y, mean shifts from the blank were 0.37 V off, where predicting no shift gives 0.29, though the three came out in the measured order. From the stack with no layer, which wasn't the check's zero, they were 0.20 V off. The measured values were interpolated or scaled from other doses, and the other elements and quantities are unchecked at this one. No measured shift was compared for Ce.", "limits": "There is no silicon channel, gate metal or fixed charge, and the layer was put at the interface by hand. The potentials have no explicit long-range electrostatics. PET-MAD's energies favour large dipoles more than r²SCAN's do, so it probably exaggerates differences between layers. The slab's free faces can set its gap. The melt's height is fixed by an assumed volume for each oxide, which the added thickness mostly repeats.", "note": "This is one small glass. Its step scatters from glass to glass by 0.6 to 1.2 V, depending on the layer, so only the mean of many is a prediction. A state's shares are as the DFT code divides it among the atoms, and another division would give other shares.", "zero_of_the_shifts": "The blank only adds HfO₂ to HfO₂, which should shift nothing, yet its vacuum step lies 0.41 ± 0.05 V from that of the stack with no layer, for an unknown cause. So the zero of these shifts is unsure by about that much, and those from the blank were mostly more negative than the measured ones.", "threshold_shift_of_all_cells_V": {"mean": -0.742, "standard_error": 0.063, "cells": 125, "mean_from_the_stack_with_no_layer": -0.341}, "r2SCAN": {"vacuum_step_hafnia_less_silica_eV": -1.106, "slab_gap_eV": 1.437, "highest_filled_state_shares": {"O": 0.92, "Si": 0.01, "Hf": 0.03, "Ce": 0.04}, "lowest_empty_state_shares": {"O": 0.03, "Si": 0.0, "Hf": 0.0, "Ce": 0.97}, "threshold_shift_V": -0.608, "largest_force_left_eV_per_angstrom": 0.092, "dopants": {"Ce": {"effective_coordination_number": 4.65, "oxygen_bond_angstrom": 2.217, "share_of_its_oxygens_on_Si": 0.47, "share_of_its_oxygens_on_Hf": 0.35}}, "Si_O_Si_bridges": 36, "oxygens_on_one_Si": 24, "O_O_bonds": 0}, "structure_from_the_learned_potentials": {"cell_angstrom": [10.5, 10.5, 31.0], "elements": "O Si Si O O Si Si O O Si O O O O O O Si Si O O O O O Si O O O O O Si O O Si Si Si O O O O O Si O Si O O Si O Si O O O O O O Si Si Si O Si O Si O O O O O Si Si Si O O O O O O O Hf O O Hf Hf O Hf O Hf O O Hf O O O Hf O O Hf O Hf O O Hf O O O O Hf O O O Hf Hf O O O Hf O Hf O Hf O O O Hf O Hf O Hf O O O Hf O O Hf O O Hf O Hf O O O Hf O O O Ce Ce O O O O O Ce O O Ce O O O O Ce O O O O Ce O Ce O O Ce O O O Ce Ce O Ce Ce O", "tags": "011101101001001000001100111100000101100011010011010001100011010011011000122121121211212112122221111211222212211222212111211221121211122122112122111111111111111111111111111111111111", "positions_angstrom": [[3.617, 1.126, 7.398], [2.969, 2.242, 11.405], [5.631, 7.441, 14.893], [8.491, 6.422, 11.069], [2.63, 7.328, 5.572], [4.172, 2.722, 15.321], [4.423, 10.137, 11.971], [6.095, 4.151, 5.809], [0.524, 3.144, 16.554], [1.507, 3.139, 6.194], [9.418, 0.23, 6.026], [1.971, 8.286, 10.034], [2.141, 4.634, 5.955], [0.182, 6.115, 6.017], [6.207, 2.921, 10.173], [10.441, 2.784, 5.862], [6.279, 2.517, 5.999], [1.749, 6.162, 6.348], [7.219, 9.412, 6.877], [8.988, 1.961, 7.948], [5.604, 0.572, 11.373], [2.24, 8.651, 13.002], [2.459, 2.173, 5.298], [8.832, 9.543, 6.978], [4.722, 9.931, 13.528], [4.451, 8.756, 11.048], [0.353, 6.253, 11.092], [9.568, 3.987, 19.532], [9.32, 8.074, 6.582], [2.61, 7.685, 8.667], [4.846, 8.746, 6.338], [6.202, 2.205, 7.598], [6.778, 5.261, 6.799], [7.956, 9.825, 20.902], [9.443, 6.507, 6.953], [2.879, 1.66, 9.866], [6.87, 8.454, 14.457], [1.699, 2.822, 7.789], [9.465, 6.393, 8.585], [7.808, 2.2, 5.547], [9.689, 6.949, 12.078], [5.376, 6.362, 11.016], [3.26, 8.761, 6.115], [1.538, 2.887, 11.724], [5.09, 1.649, 5.282], [9.194, 1.832, 6.324], [7.666, 0.779, 9.866], [1.142, 2.437, 15.182], [9.324, 9.931, 8.477], [9.548, 4.072, 10.278], [3.969, 6.852, 8.981], [2.619, 8.9, 7.593], [6.53, 4.688, 8.299], [10.25, 1.124, 10.224], [6.774, 1.574, 10.918], [3.077, 2.262, 8.425], [6.088, 8.315, 7.245], [6.265, 6.781, 6.754], [9.588, 5.658, 10.073], [2.137, 5.926, 13.895], [3.602, 1.123, 5.767], [6.781, 2.616, 18.447], [8.343, 5.433, 6.454], [1.749, 6.509, 7.955], [1.295, 6.097, 17.302], [7.597, 4.668, 13.16], [5.746, 3.326, 8.676], [9.099, 0.887, 9.147], [5.085, 7.556, 10.001], [5.972, 8.356, 8.877], [3.092, 10.142, 5.265], [4.138, 3.494, 8.526], [4.199, 1.043, 19.869], [0.305, 7.908, 23.712], [0.354, 9.66, 25.667], [0.537, 7.524, 19.527], [1.72, 9.658, 24.192], [1.505, 4.181, 19.882], [9.515, 2.62, 21.626], [6.968, 2.651, 24.21], [0.824, 7.867, 21.468], [5.557, 0.906, 23.722], [8.002, 2.753, 20.156], [4.259, 2.612, 21.873], [9.56, 4.402, 25.302], [1.385, 9.711, 22.087], [8.412, 9.656, 25.732], [0.102, 4.43, 21.463], [0.302, 0.629, 12.67], [8.08, 4.401, 23.924], [7.544, 6.494, 18.465], [6.968, 6.152, 24.21], [3.155, 9.656, 25.726], [8.414, 6.155, 25.732], [1.719, 2.657, 24.189], [2.742, 9.759, 17.37], [4.665, 7.862, 21.721], [5.272, 2.754, 14.128], [4.968, 6.56, 13.696], [6.972, 9.653, 24.206], [4.245, 9.779, 21.961], [6.914, 4.582, 20.179], [5.598, 2.651, 25.682], [5.553, 4.401, 23.724], [1.718, 6.158, 24.192], [2.834, 7.908, 23.908], [6.56, 6.184, 22.139], [8.083, 7.903, 23.918], [9.558, 7.904, 25.302], [5.357, 4.37, 21.579], [5.696, 10.262, 17.923], [5.554, 7.897, 23.723], [8.413, 2.651, 25.735], [9.561, 0.905, 25.301], [5.599, 6.15, 25.683], [3.833, 0.776, 17.866], [0.303, 4.407, 23.71], [0.402, 2.752, 18.517], [9.436, 6.116, 21.343], [4.056, 5.885, 21.512], [0.356, 2.657, 25.668], [5.353, 0.831, 21.574], [6.846, 9.679, 22.08], [4.302, 4.405, 25.304], [5.598, 9.654, 25.673], [2.922, 2.618, 20.315], [1.422, 6.038, 22.053], [2.837, 0.906, 23.906], [9.739, 6.544, 13.64], [4.302, 7.904, 25.304], [2.778, 7.86, 20.704], [9.37, 10.233, 21.48], [0.346, 0.998, 21.666], [2.833, 4.41, 23.908], [0.354, 6.155, 25.668], [7.661, 6.588, 20.502], [0.308, 0.911, 23.71], [4.303, 0.904, 25.302], [6.784, 2.595, 21.901], [1.586, 2.727, 22.064], [8.085, 0.904, 23.915], [7.548, 0.668, 17.773], [3.156, 2.657, 25.719], [3.156, 6.158, 25.723], [4.274, 4.094, 19.69], [9.99, 2.655, 12.04], [0.584, 5.55, 15.414], [0.449, 8.412, 15.706], [4.518, 8.349, 15.727], [4.494, 6.36, 18.233], [7.232, 0.583, 20.091], [8.524, 0.05, 14.066], [3.035, 6.81, 12.387], [1.156, 1.408, 19.901], [8.229, 9.25, 17.245], [0.93, 9.854, 11.346], [0.14, 3.164, 14.11], [1.333, 0.839, 15.266], [7.185, 1.362, 16.002], [9.316, 6.313, 16.291], [9.087, 8.664, 14.596], [2.593, 2.33, 18.188], [9.743, 8.57, 12.164], [7.524, 2.059, 12.252], [4.079, 3.335, 11.746], [6.532, 0.72, 14.18], [3.094, 0.641, 11.98], [2.775, 6.079, 19.433], [4.177, 1.156, 15.862], [6.242, 6.55, 16.14], [5.996, 8.043, 17.811], [9.232, 1.573, 18.615], [4.672, 3.708, 16.511], [2.635, 3.107, 14.928], [9.848, 7.601, 17.799], [2.595, 9.561, 15.267], [8.325, 8.498, 20.068], [5.906, 4.588, 17.915], [5.923, 4.495, 12.485], [5.816, 7.837, 20.121]]}, "structure_after_r2SCAN": {"cell_angstrom": [10.5, 10.5, 31.0], "elements": "O Si Si O O Si Si O O Si O O O O O O Si Si O O O O O Si O O O O O Si O O Si Si Si O O O O O Si O Si O O Si O Si O O O O O O Si Si Si O Si O Si O O O O O Si Si Si O O O O O O O Hf O O Hf Hf O Hf O Hf O O Hf O O O Hf O O Hf O Hf O O Hf O O O O Hf O O O Hf Hf O O O Hf O Hf O Hf O O O Hf O Hf O Hf O O O Hf O O Hf O O Hf O Hf O O O Hf O O O Ce Ce O O O O O Ce O O Ce O O O O Ce O O O O Ce O Ce O O Ce O O O Ce Ce O Ce Ce O", "tags": "011101101001001000001100111100000101100011010011010001100011010011011000122121121211212112122221111211222212211222212111211221121211122122112122111111111111111111111111111111111111", "positions_angstrom": [[3.617, 1.126, 7.398], [2.964, 2.216, 11.406], [5.443, 7.038, 14.949], [8.491, 6.466, 11.009], [2.63, 7.328, 5.572], [4.246, 2.688, 15.256], [4.407, 10.084, 11.969], [6.095, 4.151, 5.809], [0.718, 3.175, 16.494], [1.507, 3.139, 6.194], [9.418, 0.23, 6.026], [1.968, 8.248, 10.054], [2.141, 4.634, 5.955], [0.182, 6.115, 6.017], [6.218, 2.9, 10.165], [10.441, 2.784, 5.862], [6.279, 2.517, 5.999], [1.749, 6.162, 6.348], [7.219, 9.412, 6.877], [8.988, 1.961, 7.948], [5.534, 0.562, 11.328], [2.281, 8.637, 12.932], [2.459, 2.173, 5.298], [8.832, 9.543, 6.978], [4.799, 9.84, 13.495], [4.436, 8.719, 11.033], [0.35, 6.172, 11.041], [9.8, 3.919, 19.421], [9.32, 8.074, 6.582], [2.61, 7.685, 8.667], [4.846, 8.746, 6.338], [6.202, 2.205, 7.598], [6.778, 5.261, 6.799], [8.294, 9.698, 20.731], [9.443, 6.507, 6.953], [2.892, 1.628, 9.864], [6.786, 7.989, 14.797], [1.699, 2.822, 7.789], [9.465, 6.393, 8.585], [7.808, 2.2, 5.547], [9.718, 6.953, 11.991], [5.446, 6.345, 10.974], [3.26, 8.761, 6.115], [1.515, 2.836, 11.695], [5.09, 1.649, 5.282], [9.194, 1.832, 6.324], [7.602, 0.72, 9.795], [1.249, 2.436, 15.109], [9.324, 9.931, 8.477], [9.464, 4.055, 10.226], [3.969, 6.852, 8.981], [2.619, 8.9, 7.593], [6.53, 4.688, 8.299], [10.177, 1.144, 10.24], [6.739, 1.507, 10.864], [3.077, 2.262, 8.425], [6.088, 8.315, 7.245], [6.265, 6.781, 6.754], [9.558, 5.635, 10.033], [1.985, 5.973, 13.81], [3.602, 1.123, 5.767], [6.987, 2.512, 18.346], [8.343, 5.433, 6.454], [1.749, 6.509, 7.955], [1.073, 6.075, 17.112], [7.815, 4.424, 12.936], [5.746, 3.326, 8.676], [9.062, 0.878, 9.133], [5.096, 7.542, 9.988], [5.972, 8.356, 8.877], [3.092, 10.142, 5.265], [4.138, 3.494, 8.526], [4.509, 0.995, 19.755], [0.631, 7.871, 23.609], [0.68, 9.622, 25.564], [0.874, 7.555, 19.475], [2.046, 9.62, 24.089], [1.737, 4.105, 19.814], [9.758, 2.52, 21.502], [7.295, 2.614, 24.108], [1.107, 7.949, 21.4], [5.884, 0.868, 23.619], [8.251, 2.706, 20.003], [4.541, 2.53, 21.794], [9.886, 4.364, 25.2], [1.749, 9.742, 22.011], [8.739, 9.618, 25.63], [0.343, 4.39, 21.374], [0.172, 0.673, 12.69], [8.406, 4.363, 23.821], [7.635, 6.395, 18.286], [7.295, 6.114, 24.107], [3.482, 9.618, 25.624], [8.74, 6.118, 25.629], [2.046, 2.619, 24.087], [2.921, 9.784, 17.337], [5.001, 7.837, 21.669], [5.38, 2.847, 14.107], [4.89, 6.277, 13.618], [7.298, 9.616, 24.103], [4.608, 9.75, 21.899], [7.134, 4.516, 20.058], [5.925, 2.614, 25.58], [5.879, 4.363, 23.621], [2.045, 6.12, 24.089], [3.161, 7.871, 23.805], [6.851, 6.158, 22.02], [8.409, 7.866, 23.816], [9.885, 7.866, 25.199], [5.631, 4.283, 21.507], [5.947, 10.184, 17.735], [5.88, 7.859, 23.621], [8.739, 2.613, 25.633], [9.887, 0.867, 25.198], [5.926, 6.112, 25.58], [4.085, 0.75, 17.753], [0.629, 4.369, 23.608], [0.663, 2.687, 18.438], [9.632, 6.017, 21.185], [4.346, 5.841, 21.515], [0.682, 2.62, 25.565], [5.682, 0.789, 21.462], [7.228, 9.587, 21.955], [4.628, 4.368, 25.202], [5.924, 9.616, 25.57], [3.165, 2.513, 20.256], [1.656, 6.016, 21.887], [3.163, 0.868, 23.803], [9.684, 6.484, 13.529], [4.628, 7.867, 25.202], [3.093, 7.864, 20.742], [9.804, 9.883, 21.265], [0.562, 0.934, 21.576], [3.159, 4.372, 23.806], [0.681, 6.118, 25.566], [7.881, 6.49, 20.342], [0.634, 0.874, 23.608], [4.629, 0.866, 25.2], [7.07, 2.562, 21.784], [1.856, 2.64, 21.969], [8.412, 0.866, 23.813], [7.795, 0.659, 17.601], [3.482, 2.619, 25.616], [3.482, 6.121, 25.621], [4.483, 4.043, 19.673], [9.919, 2.706, 12.018], [0.388, 5.419, 15.24], [0.58, 8.539, 15.686], [4.316, 7.992, 15.656], [4.649, 6.355, 18.285], [7.604, 0.515, 19.991], [8.17, -0.343, 13.74], [2.948, 6.788, 12.296], [1.386, 1.323, 19.828], [8.441, 9.231, 17.023], [0.91, 9.938, 11.354], [0.202, 3.208, 14.102], [1.389, 0.85, 15.225], [7.51, 1.367, 15.834], [9.267, 6.622, 16.061], [8.926, 8.475, 14.65], [2.803, 2.252, 18.128], [9.861, 8.548, 12.101], [7.526, 1.934, 12.189], [4.098, 3.275, 11.742], [6.504, 0.804, 14.094], [3.082, 0.608, 12.015], [3.052, 6.023, 19.604], [4.332, 1.092, 15.703], [5.989, 6.015, 16.117], [6.249, 7.966, 17.704], [9.489, 1.518, 18.439], [4.683, 3.505, 16.577], [2.741, 3.064, 14.783], [10.212, 7.688, 17.695], [2.573, 9.462, 15.241], [8.504, 8.411, 19.77], [5.992, 4.525, 17.836], [6.032, 4.473, 12.38], [6.054, 7.786, 20.0]]}, "run_times": ["melt and quench of 2 cells with the learned potential PET-MAD, 64 runs (180 atoms): 2,544 to 5,465 s each on 4 vCPUs (AMD EPYC, Intel Xeon).", "r²SCAN relaxation, 127 runs (180 atoms): 558 to 12,392 s each on 16 vCPUs (AMD EPYC, Intel Xeon).", "HSE06 single point, 4 runs (180 atoms): 775 to 987 s each on 16 vCPUs (AMD EPYC, Intel Xeon)."]}